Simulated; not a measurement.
{"formula": "PtAlTeO6", "space_group": "P4_2nm", "property": "band gap", "method": {"name": "HSE06, without phonons or spin–orbit coupling, but for the values that name the coupling", "program": "dft", "known_error": "In our tests HSE06 closed several narrow gaps, of up to 0.3 eV, and an optical one of 0.75 eV. A zero can also be false where the real crystal has a lower symmetry."}, "notes": ["The calculation keeps the crystal's symmetry, so it could miss a gap that needs orbitals or charges to order, or atoms to pair."], "structure": {"cell": {"a": 4.611, "c": 9.218}, "sites": [["Pt", "2a", 0, 0, 0], ["Al", "2a", 0, 0, 0.3334], ["Te", "2a", 0, 0, 0.6658], ["O", "4c", 0.187, 0.187, 0.1752], ["O", "4c", 0.1897, 0.1897, 0.4941], ["O", "4c", 0.2007, 0.2007, 0.8336]], "relaxed_in": "r²SCAN", "starting_structure": "a calculated one from the Alexandria database"}, "values": {"band_gap_eV": 0.0, "band_gap_with_spin_orbit_eV": 0.0}, "ground_state": {"method": "r²SCAN", "program": "dft", "energy_above_hull_meV_per_atom": 127, "band_gap_eV": 0.0, "band_gap_with_spin_orbit_eV": 0.0, "magnetic_order": "none"}, "notes_on_the_results": {"notes": ["When HSE06 is made self-consistent with spin–orbit coupling, there is still no gap."]}, "run_times": {"this_property": ["HSE06 single point with band energies (18 atoms, 64 k-points, bands at 2 k-points): 30 s on 16 vCPUs (AMD EPYC).", "HSE06 single point (18 atoms, 64 k-points): 26 s on 16 vCPUs (AMD EPYC).", "r²SCAN+SOC single point with band energies (18 atoms, 150 k-points, with a search for the band edges over many further k-points): 21 s on 16 vCPUs (AMD EPYC).", "HSE06+SOC single point with band energies (18 atoms, 64 k-points, bands at 1 k-point): 1.8 min on 32 vCPUs (AMD EPYC).", "Together these used 77 vCPU-minutes."]}}